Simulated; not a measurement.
{"formula": "SeO2", "space_group": "Cc", "property": "infrared spectrum", "method": {"name": "r²SCAN+rVV10, from the harmonic vibrations at Γ and the Born charges, with the response to a field in r²SCAN", "program": "dft", "known_error": "In our tests of r²SCAN on 200 measured infrared and Raman lines of 41 crystals, half of the frequencies were within 1.6% and nine in ten within 7%, soft ones worst, but no intensity was compared with a measurement."}, "notes": ["By symmetry, the optical modes are 16A′ + 17A″, seen in both Raman and infrared spectra.", "Only a few kinds of bond are examined in naming a mode's motion, so it may also stretch others.", "The lines are at their harmonic, transverse frequencies. Stability away from Γ wasn't calculated. Intensities are areas, averaged over directions and for a mole of the formula as it's written. A relative one has the largest as 100. Brackets give the direction of the field that is absorbed. Only the main shares of the kinetic energy are given.", "The remaining notes are on the crystal's structure and ground state.", "The gap in r²SCAN+rVV10 is typically 20 to 30% too narrow, by our tests."], "caution": "Some of these results are doubtful; see the notes after them.", "structure": {"cell": {"a": 7.86, "b": 13.473, "c": 4.002, "beta": 118.87}, "sites": [["Se", "4a", 0, 0.143, 0], ["Se", "4a", 0.0481, 0.3786, 0.2075], ["O", "4a", -0.0029, 0.255, 0.2801], ["O", "4a", 0.2513, 0.346, 0.1241], ["O", "4a", 0.3918, 0.0973, 0.2674], ["O", "4a", 0.4857, 0.4327, 0.7954]], "relaxed_in": "r²SCAN+rVV10", "starting_structure": "a calculated one from the Alexandria database"}, "values": {"infrared_active_lines": 33, "strongest_line_cm-1": 645, "its_intensity_km_per_mol": 304, "total_intensity_km_per_mol": 1582, "highest_polar_longitudinal_frequency_cm-1": 974, "lines": [{"frequency_cm-1": 42, "symmetry": "A″ (∥ b)", "relative_intensity": 1, "raman_active": true, "kinetic_energy": "Se 63%, O 37%"}, {"frequency_cm-1": 47, "symmetry": "A′ (⊥ b)", "relative_intensity": 1, "raman_active": true, "kinetic_energy": "Se 68%, O 32%"}, {"frequency_cm-1": 73, "symmetry": "A″ (∥ b)", "relative_intensity": 0, "raman_active": true, "kinetic_energy": "O 71%, Se 29%"}, {"frequency_cm-1": 92, "symmetry": "A″ (∥ b)", "relative_intensity": 1, "raman_active": true, "kinetic_energy": "O 55%, Se 45%"}, {"frequency_cm-1": 92, "symmetry": "A′ (⊥ b)", "relative_intensity": 0, "raman_active": true, "kinetic_energy": "Se 60%, O 40%"}, {"frequency_cm-1": 105, "symmetry": "A′ (⊥ b)", "relative_intensity": 2, "raman_active": true, "kinetic_energy": "O 57%, Se 43%"}, {"frequency_cm-1": 114, "symmetry": "A″ (∥ b)", "relative_intensity": 0, "raman_active": true, "kinetic_energy": "Se 70%, O 30%"}, {"frequency_cm-1": 124, "symmetry": "A′ (⊥ b)", "relative_intensity": 0, "raman_active": true, "kinetic_energy": "O 65%, Se 35%"}, {"frequency_cm-1": 130, "symmetry": "A″ (∥ b)", "relative_intensity": 0, "raman_active": true, "kinetic_energy": "O 55%, Se 45%"}, {"frequency_cm-1": 158, "symmetry": "A″ (∥ b)", "relative_intensity": 5, "raman_active": true, "kinetic_energy": "Se 54%, O 46%"}, {"frequency_cm-1": 198, "symmetry": "A′ (⊥ b)", "relative_intensity": 2, "raman_active": true, "kinetic_energy": "O 80%, Se 20%"}, {"frequency_cm-1": 237, "symmetry": "A′ (⊥ b)", "relative_intensity": 50, "raman_active": true, "kinetic_energy": "O 72%, Se 28%"}, {"frequency_cm-1": 256, "symmetry": "A″ (∥ b)", "relative_intensity": 0, "raman_active": true, "kinetic_energy": "O 76%, Se 24%"}, {"frequency_cm-1": 282, "symmetry": "A″ (∥ b)", "relative_intensity": 8, "raman_active": true, "kinetic_energy": "O 94%"}, {"frequency_cm-1": 287, "symmetry": "A′ (⊥ b)", "relative_intensity": 0, "raman_active": true, "kinetic_energy": "O 78%, Se 22%"}, {"frequency_cm-1": 301, "symmetry": "A′ (⊥ b)", "relative_intensity": 6, "raman_active": true, "kinetic_energy": "O 90%"}, {"frequency_cm-1": 304, "symmetry": "A″ (∥ b)", "relative_intensity": 8, "raman_active": true, "kinetic_energy": "O 71%, Se 29%"}, {"frequency_cm-1": 315, "symmetry": "A″ (∥ b)", "relative_intensity": 0, "raman_active": true, "kinetic_energy": "Se 55%, O 45%"}, {"frequency_cm-1": 327, "symmetry": "A′ (⊥ b)", "relative_intensity": 12, "raman_active": true, "kinetic_energy": "O 50%, Se 50%"}, {"frequency_cm-1": 357, "symmetry": "A′ (⊥ b)", "relative_intensity": 2, "raman_active": true, "kinetic_energy": "O 60%, Se 40%"}, {"frequency_cm-1": 383, "symmetry": "A″ (∥ b)", "relative_intensity": 0, "raman_active": true, "kinetic_energy": "O 73%, Se 27%"}, {"frequency_cm-1": 432, "symmetry": "A′ (⊥ b)", "relative_intensity": 63, "raman_active": true, "kinetic_energy": "O 93%", "motion": "stretches Se–O"}, {"frequency_cm-1": 462, "symmetry": "A″ (∥ b)", "relative_intensity": 41, "raman_active": true, "kinetic_energy": "O 85%", "motion": "stretches Se–O"}, {"frequency_cm-1": 523, "symmetry": "A′ (⊥ b)", "relative_intensity": 85, "raman_active": true, "kinetic_energy": "O 87%", "motion": "stretches Se–O"}, {"frequency_cm-1": 527, "symmetry": "A″ (∥ b)", "relative_intensity": 0, "raman_active": true, "kinetic_energy": "O 84%, Se 16%", "motion": "stretches Se–O"}, {"frequency_cm-1": 544, "symmetry": "A′ (⊥ b)", "relative_intensity": 20, "raman_active": true, "kinetic_energy": "O 82%, Se 18%", "motion": "stretches Se–O"}, {"frequency_cm-1": 593, "symmetry": "A″ (∥ b)", "relative_intensity": 2, "raman_active": true, "kinetic_energy": "O 91%", "motion": "stretches Se–O"}, {"frequency_cm-1": 645, "symmetry": "A″ (∥ b)", "relative_intensity": 100, "raman_active": true, "kinetic_energy": "O 89%", "motion": "stretches Se–O"}, {"frequency_cm-1": 672, "symmetry": "A′ (⊥ b)", "relative_intensity": 30, "raman_active": true, "kinetic_energy": "O 88%", "motion": "stretches Se–O"}, {"frequency_cm-1": 924, "symmetry": "A″ (∥ b)", "relative_intensity": 8, "raman_active": true, "kinetic_energy": "O 84%, Se 16%", "motion": "stretches Se–O"}, {"frequency_cm-1": 925, "symmetry": "A′ (⊥ b)", "relative_intensity": 38, "raman_active": true, "kinetic_energy": "O 84%, Se 16%", "motion": "stretches Se–O"}, {"frequency_cm-1": 957, "symmetry": "A″ (∥ b)", "relative_intensity": 14, "raman_active": true, "kinetic_energy": "O 85%, Se 15%", "motion": "stretches Se–O"}, {"frequency_cm-1": 958, "symmetry": "A′ (⊥ b)", "relative_intensity": 18, "raman_active": true, "kinetic_energy": "O 84%, Se 16%", "motion": "stretches Se–O"}]}, "ground_state": {"method": "r²SCAN+rVV10", "program": "dft", "energy_above_hull_meV_per_atom": 59, "magnetic_order": "none"}, "notes_on_the_results": {"notes": ["The second strongest line, at 523 cm⁻¹, is 85% as strong as the strongest, so a small error could make them change places.", "The Born charges, as means over directions and each element's atoms, are 2.97 for Se and −1.48 for O. A line's dipole needn't follow from the mean Born charges, since their principal values run from 1.75 to 4.07 for Se and from −3.66 to −0.62 for O.", "In this method a strain lowers the structure's energy, so it is mechanically unstable, and these values are for it undistorted.", "The remaining notes are on the crystal's structure and ground state.", "The crystal lies 59 meV per atom above another structure of this formula, a measured one (COD 9008418) in space group P4_2/mbc."]}, "run_times": {"this_property": ["r²SCAN+rVV10 finite-difference Γ-point phonons with their ground state (12 atoms, 54 k-points): 93 s on 16 vCPUs (Intel Xeon).", "r²SCAN DFPT permittivity and Born charges with their ground state (12 atoms, 54 k-points, further k-points of its own for the field's response): 12 s on 16 vCPUs (AMD EPYC).", "Together these used 28 vCPU-minutes."]}}